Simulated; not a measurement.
{"formula": "ZnP2", "space_group": "P4_32_12", "property": "Pockels effect", "method": {"name": "r²SCAN perturbation theory for χ⁽²⁾, the Raman tensors, the Born charges and the vibrations at Γ, in a clamped cell at 0 K and at low optical frequency", "program": "The DFT code, with our own scripts for combining those by Veithen, Gonze and Ghosez's formula", "known_error": "In our tests on ten bulk crystals with gaps over 1.5 eV in r²SCAN, a main entry was typically 16% from the measured one and 0.6 to 1.3 times it, but three or four times off against films of AlN and GaN, and other entries were rougher."}, "notes": ["r is in Voigt's notation, with x, y and z along a, b and c. Symmetry gives the entries that aren't listed, and all change sign in the inverted crystal.", "Each largest value is over all polarisations of the light and directions of the field. The field's sense, which isn't given, is the one that makes r positive, and its parts' signs follow that.", "A field E changes the refractive index n by −n³rE/2.", "The remaining notes are on the crystal's structure and ground state.", "The gap in r²SCAN is typically 20 to 30% too narrow, by our tests."], "caution": "Some of these results are doubtful; see the notes after them.", "structure": {"cell": {"a": 5.059, "c": 18.43}, "sites": [["Zn", "8b", 0.1373, 0.3456, 0.1991], ["P", "8b", 0.0087, 0.0178, 0.374], ["P", "8b", 0.1808, 0.6967, 0.441]], "relaxed_in": "r²SCAN", "starting_structure": "a measured one from the Crystallography Open Database"}, "values": {"largest_r_pm_per_V": 0.02, "largest_n3r_pm_per_V": 0.63, "largest_n3r_over_the_permittivity_along_the_field_pm_per_V": 0.06, "of_the_largest_r": {"light_polarised": "at θ = 45° from z, at any φ", "field": "at θ = 90° from z and at the light's φ plus 90°", "electrons_part_pm_per_V": 0.0, "ions_part_pm_per_V": 0.02, "clamped_permittivity_along_the_field": 10.2, "vibrations_that_give_most": [{"frequency_cm-1": 231, "part_pm_per_V": 0.05, "kinetic_energy": "51% on Zn and 49% on P"}, {"frequency_cm-1": 249, "part_pm_per_V": -0.02, "kinetic_energy": "58% on P and 42% on Zn"}, {"frequency_cm-1": 103, "part_pm_per_V": -0.02, "kinetic_energy": "68% on Zn and 32% on P"}]}, "r_pm_per_V": {"r41": 0.02}, "electrons_parts_pm_per_V": {"r41": 0.0}, "ions_parts_pm_per_V": {"r41": 0.02}, "refractive_indices_for_light_polarised": {"across c": 3.043, "along c": 2.927}}, "measured": ["Measured: refractive index 3.28 (single crystal, at 632.8 nm, in the basal plane, 293 K).", "Measured: refractive index 3.115 (single crystal, at 632.8 nm, along c, 293 K)."], "ground_state": {"method": "r²SCAN", "program": "dft", "energy_above_hull_meV_per_atom": 0, "magnetic_order": "none"}, "notes_on_the_results": {"notes": ["The electrons' response keeps r²SCAN's own gap, which is about 1.6 eV on its k-mesh, though a mesh can miss the band edges. The cell is clamped, as above its acoustic resonances, so the part that a piezoelectric strain adds is left out.", "The product n³r is largest for about the same light and field as r.", "The ratio of n³r to the clamped permittivity along the field is largest for about the same light and field as r.", "The k-points, the basis and the real-space grids leave an error of up to about 8% of the largest entry of χ⁽²⁾ or of the Raman tensors. That is the program's own bound, whose part from the k-points was 2 to 25 times the true error in our tests."]}, "run_times": {"this_property": ["r²SCAN DFPT Raman tensors and χ⁽²⁾ with their ground state (24 atoms, 50 k-points, 400-point k-mesh for the field's response in a reduced basis): 16 min on 16 vCPUs (AMD EPYC).", "r²SCAN DFPT Γ-point phonons, permittivity and Born charges with their ground state (24 atoms, 32 k-points, 400-point k-mesh for the field's response in a reduced basis): 9.2 min on 16 vCPUs (Intel Xeon).", "Together these used 6.7 vCPU-hours."]}}